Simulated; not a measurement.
{"formula": "BiMg2GaO6", "space_group": "R3", "property": "Pockels effect", "method": {"name": "r²SCAN perturbation theory for χ⁽²⁾, the Raman tensors, the Born charges and the vibrations at Γ, in a clamped cell at 0 K and at low optical frequency", "program": "The DFT code, with our own scripts for combining those by Veithen, Gonze and Ghosez's formula", "known_error": "In our tests on ten bulk crystals with gaps over 1.5 eV in r²SCAN, a main entry was typically 16% from the measured one and 0.6 to 1.3 times it, but three or four times off against films of AlN and GaN, and other entries were rougher."}, "notes": ["r is in Voigt's notation, with x along a and z along c. Symmetry gives the entries that aren't listed, and all change sign in the inverted crystal.", "Each largest value is over all polarisations of the light and directions of the field. The field's sense, which isn't given, is the one that makes r positive, and its parts' signs follow that.", "A field E changes the refractive index n by −n³rE/2.", "Where a cation has a lone pair, as Pb, Bi and Sn can, r²SCAN can greatly overstate the polar distortion, as it did in PbTiO₃ and Sn₂P₂S₆.", "The tests that give the known error had no compound of Bi.", "The values leave out spin–orbit coupling.", "The remaining notes are on the crystal's structure and ground state.", "The gap in r²SCAN is typically 20 to 30% too narrow, by our tests."], "structure": {"cell": {"a": 5.212, "c": 13.942}, "sites": [["Bi", "3a", 0, 0, 0], ["Mg", "3a", 0, 0, 0.2085], ["Mg", "3a", 0, 0, 0.7103], ["Ga", "3a", 0, 0, 0.4981], ["O", "9b", 0.0134, 0.6989, 0.1052], ["O", "9b", 0.0416, 0.3741, 0.2682]], "relaxed_in": "r²SCAN", "starting_structure": "a calculated one from the Alexandria database"}, "values": {"largest_r_pm_per_V": 3.09, "largest_n3r_pm_per_V": 30.2, "largest_n3r_over_the_permittivity_along_the_field_pm_per_V": 2.18, "of_the_largest_r": {"light_polarised": "along a", "field": "at θ = 35° from z and φ = −136° from x", "electrons_part_pm_per_V": 0.74, "ions_part_pm_per_V": 2.34, "clamped_permittivity_along_the_field": 14.5, "vibrations_that_give_most": [{"frequency_cm-1": 227, "part_pm_per_V": 2.03, "kinetic_energy": "44% on O, 33% on Ga and 15% on Mg"}, {"frequency_cm-1": 312, "part_pm_per_V": 1.62, "kinetic_energy": "56% on Mg and 43% on O"}, {"frequency_cm-1": 458, "part_pm_per_V": -0.65, "kinetic_energy": "88% on O and 12% on Mg"}]}, "of_the_largest_n3r_over_the_permittivity": {"light_polarised": "along a", "field": "at θ = 52° from z and φ = −136° from x", "refractive_index": 2.138, "r_pm_per_V": 2.95, "electrons_part_pm_per_V": 1.14, "ions_part_pm_per_V": 1.81, "clamped_permittivity_along_the_field": 13.3, "vibrations_that_give_most": [{"frequency_cm-1": 227, "part_pm_per_V": 1.52, "kinetic_energy": "44% on O, 33% on Ga and 15% on Mg"}, {"frequency_cm-1": 312, "part_pm_per_V": 1.21, "kinetic_energy": "56% on Mg and 43% on O"}]}, "r_pm_per_V": {"r13": 2.53, "r11": -1.29, "r22": 1.22, "r33": -1.01, "r51": -0.12, "r41": 0.1}, "electrons_parts_pm_per_V": {"r13": -0.23, "r11": -1.07, "r22": 1.23, "r33": -2.51, "r51": -0.23, "r41": 0.0}, "ions_parts_pm_per_V": {"r13": 2.76, "r11": -0.22, "r22": -0.01, "r33": 1.5, "r51": 0.11, "r41": 0.1}, "refractive_indices_for_light_polarised": {"across c": 2.138, "along c": 2.155}}, "ground_state": {"method": "r²SCAN", "program": "dft", "energy_above_hull_meV_per_atom": 36, "magnetic_order": "none"}, "notes_on_the_results": {"notes": ["The electrons' response keeps r²SCAN's own gap, which is about 1.8 eV on its k-mesh, though a mesh can miss the band edges. The cell is clamped, as above its acoustic resonances, so the part that a piezoelectric strain adds is left out.", "The product n³r is largest for about the same light and field as r."]}, "run_times": {"this_property": ["r²SCAN DFPT Raman tensors and χ⁽²⁾ with their ground state (10 atoms, 5×5×5 k-mesh, further k-points of its own for the field's response): 83 s on 16 vCPUs (AMD EPYC).", "r²SCAN DFPT Γ-point phonons, permittivity and Born charges with their ground state (10 atoms, 5×5×5 k-mesh, further k-points of its own for the field's response): 28 s on 16 vCPUs (AMD EPYC).", "Together these used 30 vCPU-minutes."]}}